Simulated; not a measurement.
{"formula": "Sc4InN3", "space_group": "P6_3/mmc", "property": "relaxed structure and formation energy", "method": {"name": "r²SCAN", "program": "dft", "known_error": "On compounds other than oxides and halides in our tests, it missed measured formation enthalpies by 0.06 eV per atom and volumes by 1.6% on average. Its competing phases and elements may have used any of our builds. Put on one zero, their energies agreed within 0.13 meV per atom in nine of ten, but about one magnetic run in fifty ended in another state."}, "notes": ["A learned potential took the relaxation's first steps, and DFT finished it. No distortion of lower symmetry was looked for, except any that an order of spins or orbitals brings, so the crystal may be unstable against one.", "The hull is built from a list of measured and predicted phases of these elements, in the same method. Most of those were relaxed by a learned potential and then loosely by DFT, which in a few left the potential's cell as it was.", "In our tests the cohesive energies of 22 transition metals missed by 0.4 eV per atom on average, and a compound carries its elements' errors in proportion.", "The states at the Fermi level are averaged over about 0.1 eV.", "A label such as Sc1 counts that element's sites, in the structure's order.", "The formation energy is relative to hcp Sc (ferromagnetic in r²SCAN, unlike the real metal; the moments lower that metal by about 40 meV per Sc atom), tetragonal In and N₂ molecules.", "Our list of phases has no other structure of this formula, so none was compared."], "values": {"formation_energy_eV_per_atom": -1.778, "energy_above_hull_meV_per_atom": 0, "cohesive_energy_eV_per_atom": 5.89, "band_gap_eV": 0.0, "states_at_fermi_level_per_eV_per_atom": 0.24, "unenhanced_sommerfeld_coefficient_mJ_per_K2_per_mol_of_atoms": 0.56, "density_g_per_cm3": 4.93, "volume_Å3_per_atom": 14.19, "magnetic_order": "none", "dimensions_of_bonding": 3, "is_polar": false, "nearest_neighbours_Å": {"Sc–N": 2.17, "Sc–In": 3.15}, "neighbours": {"Sc1": "3 N at 2.17 Å, 9 Sc (3 at 3.13 and 6 at 3.22 Å) and 3 In at 3.15 Å", "Sc2": "6 N (3 at 2.24 and 3 at 2.33 Å) and 12 Sc (3 at 3.12, 3 at 3.13 and 6 at 3.22 Å) [ScN₆ octahedron]", "In": "6 Sc at 3.15 Å and 6 In at 3.22 Å [anticuboctahedron]", "N1": "6 Sc at 2.24 Å", "N2": "6 Sc (3 at 2.17 and 3 at 2.33 Å)"}, "lowest_mixture_of_other_formulas": [{"formula": "ScN", "space_group": "Fm-3m", "share_of_atoms": 0.667, "formation_energy_eV_per_atom": -2.18, "structure_is_from": "the Materials Project"}, {"formula": "Sc3InN", "space_group": "Pm-3m", "share_of_atoms": 0.208, "formation_energy_eV_per_atom": -1.271, "structure_is_from": "the Materials Project"}, {"formula": "ScIn2", "space_group": "Cmmm", "share_of_atoms": 0.125, "formation_energy_eV_per_atom": -0.467, "structure_is_from": "the Materials Project"}], "energy_above_that_mixture_meV_per_atom": -1}, "structure": {"cell": {"a": 3.224, "c": 25.209}, "sites": [["Sc", "4e", 0, 0, 0.1492], ["Sc", "4f", "1/3", "2/3", 0.0497], ["In", "2c", "1/3", "2/3", 0.25], ["N", "2a", 0, 0, 0], ["N", "4f", "1/3", "2/3", 0.605]], "relaxed_in": "r²SCAN", "before_relaxation": {"source": "a calculated one from the Open Quantum Materials Database", "space_group": "P6_3/mmc", "cell": {"a": 3.223, "c": 25.219}, "sites": [["Sc", "4e", 0, 0, 0.1494], ["Sc", "4f", "1/3", "2/3", 0.0498], ["In", "2c", "1/3", "2/3", 0.25], ["N", "2a", 0, 0, 0], ["N", "4f", "1/3", "2/3", 0.6053]]}}, "notes_on_the_results": {"notes": ["Through its 3 N, Sc1 shares edges with 3 Sc, and corners with 9 Sc (Sc–N–Sc 96 to 174°). Through its 6 N, Sc2 shares edges with 12 Sc, and corners with 6 Sc (Sc–N–Sc 174 to 180°). That count leaves out In.", "The relaxed crystal is itself among the listed phases, one from OQMD.", "No lower state came from starting with parallel spins."]}, "run_times": {"relaxation_and_ground_state": ["The learned potential PET-MAD, first guess at the structure, which DFT may not use (16 atoms): 11 s on 4 vCPUs (Intel Xeon).", "r²SCAN single point, 5 runs (16 atoms): from 7 s (49 k-points, spin-polarised) to 18 s (450 k-points) on 4 vCPUs, summing to 71 s.", "r²SCAN relaxation (16 atoms, 288 k-points, 5 steps): 14 s on 16 vCPUs (AMD EPYC).", "r²SCAN relaxation (16 atoms, 450 k-points, 4 steps): 37 s on 4 vCPUs (Intel Xeon 6975P-C).", "r²SCAN single point with band energies (16 atoms, 288 k-points, bands at 106 k-points): 11 s on 16 vCPUs (AMD EPYC).", "Together these used 15 vCPU-minutes."]}}